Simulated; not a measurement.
{"formula": "AsOF3", "space_group": "P1", "property": "electronic permittivity and Born charges", "method": {"name": "HSE06 perturbation theory, with the ions held, on the structure from r²SCAN+rVV10", "program": "dft", "known_error": "In our tests of HSE06 on 19 crystals without moments, the electronic permittivity was typically 2% from the measured one, and at worst 35% too low."}, "notes": ["The indices and the reflectance, at normal incidence, hold well below the gap and above the vibrations, and the polarisability is by Clausius and Mossotti's relation. A single permittivity is a mean over directions, and the single index and the reflectance follow from the mean electronic permittivity. The principal indices are listed lowest first, and the birefringence is their spread.", "Tensors have x along a and y in the plane of a and b, and a Born tensor is that of the atom at its site's listed position, with a row for each direction of the field. An element's sites are numbered in the structure's order.", "The structure's stability wasn't tested in HSE06.", "The remaining notes are on the crystal's structure and ground state.", "The gap of a halide in r²SCAN+rVV10 is typically 25 to 35% too narrow, by our tests."], "caution": "The crystal's structure or ground state is in some doubt; see the notes after the results.", "structure": {"cell": {"a": 5.243, "b": 5.217, "c": 5.27, "alpha": 87.98, "beta": 89.53, "gamma": 118.24}, "sites": [["As", "1a", 0, 0, 0], ["As", "1a", 0.4631, 0.8789, 0.6945], ["O", "1a", 0.1859, 0.7917, 0.8968], ["O", "1a", 0.6999, 0.7674, 0.7862], ["F", "1a", -0.1579, 0.7373, 0.237], ["F", "1a", 0.2812, 0.2141, 0.1847], ["F", "1a", 0.6341, 0.2287, 0.5958], ["F", "1a", 0.3281, 0.7146, 0.4262], ["F", "1a", 0.7966, 0.168, 0.0846], ["F", "1a", 1.1552, 0.2447, 0.7416]], "relaxed_in": "r²SCAN+rVV10", "starting_structure": "a guess, made by putting other elements into another crystal's structure, and relaxing or resizing it with learned potentials"}, "values": {"electronic_permittivity": 2.25, "refractive_index": 1.5, "principal_refractive_indices": [1.447, 1.476, 1.576], "birefringence": 0.129, "reflectance_below_the_gap": 0.04, "electronic_polarisability_Å3_per_formula_unit": 4.46, "electronic_permittivity_tensor": [[2.48, 0.01, -0.01], [0.01, 2.1, 0.01], [-0.01, 0.01, 2.18]], "born_charges_e": [{"site": "As1", "mean": 4.16, "tensor": [[5.15, 0, 0.33], [0.02, 3.51, -0.02], [-0.11, 0.46, 3.82]]}, {"site": "As2", "mean": 3.5, "tensor": [[4.16, 0.03, -0.29], [0.08, 2.94, 0.27], [0.13, -0.11, 3.39]]}, {"site": "O1", "mean": -1.47, "tensor": [[-2.5, 0.39, 0.78], [0.34, -0.85, -0.18], [0.58, -0.16, -1.07]]}, {"site": "O2", "mean": -1.36, "tensor": [[-2.1, -0.33, -0.69], [-0.26, -0.87, -0.21], [-0.49, -0.2, -1.11]]}, {"site": "F1", "mean": -0.84, "tensor": [[-0.77, -0.02, 0.03], [-0.04, -0.73, 0.23], [0.08, 0.24, -1.04]]}, {"site": "F2", "mean": -0.8, "tensor": [[-0.79, -0.08, -0.12], [-0.15, -0.76, -0.17], [-0.18, -0.24, -0.83]]}, {"site": "F3", "mean": -0.71, "tensor": [[-0.64, 0.01, 0.02], [-0.01, -0.91, 0.17], [0, 0.26, -0.58]]}, {"site": "F4", "mean": -0.75, "tensor": [[-0.63, -0.03, -0.05], [-0.06, -0.57, -0.26], [-0.11, -0.24, -1.06]]}, {"site": "F5", "mean": -0.83, "tensor": [[-1.06, 0.07, -0.03], [0.14, -0.71, -0.14], [0.06, -0.15, -0.74]]}, {"site": "F6", "mean": -0.88, "tensor": [[-0.81, -0.05, 0.03], [-0.04, -1.05, 0.32], [0.04, 0.15, -0.79]]}]}, "ground_state": {"method": "r²SCAN+rVV10", "program": "dft", "energy_above_hull_meV_per_atom": 6, "magnetic_order": "none"}, "notes_on_the_results": {"notes": ["The remaining notes are on the crystal's structure and ground state.", "The crystal's relaxation moved far from the starting structure.", "The crystal lies 6 meV per atom above another structure of this formula, one from our own calculations in space group P-1, made of separate As₄O₄F₁₂ molecules."]}, "run_times": {"this_property": ["HSE06 single point (10 atoms, 3×3×3 k-mesh): 12 s on 16 vCPUs (AMD EPYC).", "HSE06 DFPT permittivity and Born charges with their ground state (10 atoms, 3×3×3 k-mesh, further k-points of its own for the field's response): 44 s on 16 vCPUs (AMD EPYC).", "Together these used 15 vCPU-minutes."]}}